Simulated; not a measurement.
{"formula": "LiCu3TiS4", "space_group": "P-43m", "property": "an insulator's quasiparticle gap, as photoemission measures it", "method": {"name": "G₀W₀, starting from the crystal as relaxed in r²SCAN", "program": "dft", "settings": {"start": "r²SCAN"}, "as_run": ["G₀W₀ from r²SCAN, by the DFT code, on the structure that r²SCAN relaxed in the DFT code, with the screening's full dependence on frequency and without spin–orbit coupling or phonons."], "by_quantity": ["band gap, least direct gap: G₀W₀ from r²SCAN"], "in_general": "One step of many-body perturbation theory corrects a starting functional's band edges for screened exchange and correlation. Excitons, phonons and spin–orbit coupling, which usually lower absorption edges, are left out. Started from r²SCAN it averaged 0.1 eV above 24 simple solids' measured gaps, and started from HSE06 0.3, scattering by 0.2. Those tests extrapolated the basis, where this calculation takes the DFT code's correction for it, and their errors needn't hold where compact d or f levels form a band edge. The DFT code calculates the quasiparticle levels. Our own scripts extrapolate them in k-points, apply the DFT code's correction for the incomplete basis, interpolate the corrections onto the crystal's denser bands, and for heavy atoms may estimate spin–orbit coupling from its effect in r²SCAN."}, "notes": ["G₀W₀ from r²SCAN, by the DFT code, on the structure that r²SCAN relaxed in the DFT code, with the screening's full dependence on frequency and without spin–orbit coupling or phonons."], "caution": "Some of these results are doubtful; see the notes after them.", "structure": {"cell": {"a": 5.475}, "sites": [["Li", "1a", 0, 0, 0], ["Cu", "3c", 0, 0.5, 0.5], ["Ti", "1b", 0.5, 0.5, 0.5], ["S", "4e", 0.2603, 0.2603, 0.2603]], "relaxed_in": "r²SCAN", "starting_structure": "a calculated one, made by putting other elements into a structure from the Materials Project or the Crystallography Open Database and relaxing it with the learned potential PET-OMat"}, "values": {"band_gap_by_G₀W₀_from_r²SCAN_in_eV": 2.68, "least_direct_gap_by_G₀W₀_from_r²SCAN_in_eV": 3.06, "excess_of_the_least_direct_gap_over_the_band_gap_by_G₀W₀_from_r²SCAN_in_eV": 0.38}, "notes_on_the_results": {"notes": ["Band gap by G₀W₀: 2.68 eV, indirect, from R to X. The least direct gap is 3.06 eV, at a point near k = (0.23, 0.1, 0). Here k is in the reciprocal axes of the conventional cell.", "In r²SCAN, G₀W₀'s two edge states lie 1.72 eV apart. With bare exact exchange in place of r²SCAN's exchange and correlation they would lie 12.1 eV apart, so screening takes back 9.4 eV. The quasiparticles' weights Z are 0.71 at the top and 0.72 at the bottom.", "Convergence: 32 k-points, with the screening and the empty bands cut off at 100 eV, give an unconverged 2.63 eV between the final edge states. Extrapolating the mesh, from 16 and 32 points, changes that by 0.00 eV. The DFT code's own correction for the incomplete basis, taken from two further runs on that finer mesh, one without it and one with it and with the program's own choice of bands and screening cutoff, changes those states' separation by +0.06 eV. The numerical error is about ±0.25 eV, mostly from the basis. That error's share from the basis isn't measured for this crystal, but is taken as 40% of the correction, and at least 0.25 eV.", "The compact d levels of Cu and Ti converge very slowly with the basis in GW, so where they form a band edge, the gap rests on the DFT code's correction for that basis, and may be off by a few tenths of an eV. But its accuracy isn't established for Ti, where the error may be larger. Spin–orbit coupling narrows r²SCAN's gap by 0.04 eV."], "on_the_method": {"caveats": ["The compact d levels of Cu and Ti converge very slowly with the basis in GW, so where they form a band edge, the gap rests on the DFT code's correction for that basis, and may be off by a few tenths of an eV. But its accuracy isn't established for Ti, where the error may be larger.", "The numerical error is about ±0.25 eV, mostly from the basis. That error's share from the basis isn't measured for this crystal, but is taken as 40% of the correction, and at least 0.25 eV."], "uncertainty_of_the_calculation": {"band gap": "0.25 eV"}}}, "run_times": {"this_calculation": ["G₀W₀@r²SCAN quasiparticle energies with their ground state, 2 runs (9 atoms, 421 bands, 100 eV screening cutoff): 31 s (16 k-points) and 38 s (32 k-points) on 4 vCPUs.", "G₀W₀@r²SCAN quasiparticle energies without the basis correction, with their ground state (9 atoms, 32 k-points, 421 bands, 100 eV screening cutoff): 28 s on 4 vCPUs (Intel Xeon).", "G₀W₀@r²SCAN quasiparticle energies with the basis correction, with their ground state (9 atoms, 32 k-points, 277 bands, 101 eV screening cutoff): 20 s on 4 vCPUs (Intel Xeon).", "r²SCAN single point with band energies (9 atoms, 54 k-points, bands at 3 k-points): 10 s on 4 vCPUs (Intel Xeon).", "r²SCAN+SOC single point with band energies (9 atoms, 54 k-points, with a search for the band edges over many further k-points): 9 s on 16 vCPUs (AMD EPYC).", "Together these used 11 vCPU-minutes."]}}